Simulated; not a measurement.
{"formula": "Zr2NbBi", "space_group": "P4/mmm", "property": "Bader charges", "method": {"name": "r²SCAN, with Bader's analysis of the density", "program": "our DFT code", "known_error": "In our tests on over 100 crystals, our DFT code's and VASP's mean charges of an element differed by 0.01 e in the median, and by about 0.3 e at most, in perchlorates, where our DFT code's match a calculation with all the electrons."}, "notes": ["A Bader charge is not an oxidation state: in a salt it's usually smaller, and in an alloy it also counts how the atoms share the space.", "Our own script averages the atoms' charges, and gives any maximum of the density on a bond between two like atoms of a non-metal or metalloid to those atoms.", "Electrons between the atoms, as in an electride, count as an atom's unless the density has a maximum there.", "The values leave out spin–orbit coupling."], "values": {"mean_charges_e": {"Zr": 0.86, "Nb": -0.5, "Bi": -1.22}, "mean_basin_volumes_Å3": {"Zr": 17.7, "Nb": 23.3, "Bi": 29.1}}, "structure": {"cell": {"a": 3.703, "c": 6.404}, "sites": [["Zr", "2g", 0, 0, 0.2406], ["Nb", "1c", 0.5, 0.5, 0], ["Bi", "1d", 0.5, 0.5, 0.5]], "relaxed_in": "r²SCAN", "starting_structure": "a calculated one from the Alexandria database"}, "ground_state": {"method": "r²SCAN", "program": "our DFT code", "energy_above_hull_meV_per_atom": 70, "magnetic_order": "none"}, "run_times": {"this_property": ["Our DFT code, r²SCAN single point with Bader charges (4 atoms, 2,268 k-points): 13 s on 4 vCPUs (AMD EPYC)."]}}